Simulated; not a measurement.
{"formula": "RbHgMnBr5", "space_group": "C2/c", "property": "orbital make-up of the electronic states", "method": {"name": "r²SCAN+U+rVV10 (U = 1.7 eV on Mn), with Löwdin's projections of the states", "program": "our DFT code", "known_error": "In our tests on eleven compounds of Cr to Ni, VASP's U, which acts on other orbitals than our DFT code's, gave the d states 1 to 9 points more of the valence edge, in one made the lowest empty state another band's, and moved the d states' centre up by up to 0.4 eV and the anion's p down by up to 0.6 in the five where those were compared, while another choice of orbitals often changes a share by 10 to 60% of itself."}, "notes": ["Our DFT code projects the states on free atoms' orbitals, made orthogonal by Löwdin's method, and our own script averages over energy, so counts and shares are approximate.", "A shell's centre is the mean energy of the middle 80% of its filled states, over all its element's atoms, and its marks are the means around their 10% and 90% points. Its count includes its share of the bonds, so a formally empty shell has one too.", "Energies are from the valence-band top, and states are counted down to −12 eV, or −17 for Rb 4p, Hg 5d and Br 4p. A shell may have gaps between its marks, so its centre is a mean and needn't be a level. Weight in a distant band can pull a mark far out, and the centre too.", "The U lowers the filled states of the shell that it acts on and raises the empty ones, so these figures depend on its size.", "The shares of the highest filled and the lowest empty state are means over any states that are degenerate with them. Those within 0.3 eV can differ, since a flatter band nearby can outweigh that state.", "These states are calculated without spin–orbit coupling, which would split Br 4p, Hg 5d and Rb 4p.", "The remaining notes are on the crystal's structure and ground state.", "In our tests on five chlorides and bromides, the gap in r²SCAN with a U was up to 1.5 eV too narrow.", "r²SCAN+U+rVV10 can choose the wrong magnetic order, or give one to a crystal that really has none."], "caution": "Some of these results are doubtful; see the notes after them.", "structure": {"cell": {"a": 9.337, "b": 12.742, "c": 9.562, "beta": 110.82}, "sites": [["Rb", "4e", 0, 0.3568, 0.25], ["Hg", "4a", 0, 0, 0], ["Mn", "4e", 0, 0.6838, 0.25], ["Br", "4e", 0, 0.0861, 0.25], ["Br", "8f", 0.1253, 0.2048, 0.6112], ["Br", "8f", 0.1821, 0.4269, 0.9555]], "relaxed_in": "r²SCAN+U+rVV10 (U = 1.7 eV on Mn)", "starting_structure": "a calculated one from the Alexandria database"}, "values": {"filled_shells": {"Rb 4p": {"electrons_per_atom": 6.0, "centre_eV": -9.27, "lower_mark_eV": -9.3, "upper_mark_eV": -9.2}, "Hg 5d": {"electrons_per_atom": 10.0, "centre_eV": -5.69, "lower_mark_eV": -6.2, "upper_mark_eV": -4.6}, "Mn 3d": {"electrons_per_atom": 5.2, "centre_eV": -2.84, "lower_mark_eV": -3.6, "upper_mark_eV": -0.6}, "Br 4p": {"electrons_per_atom": 5.6, "centre_eV": -1.54, "lower_mark_eV": -3.5, "upper_mark_eV": -0.4}}, "shares_within_0.3_eV_of_the_valence_band_top_percent": {"Br 4p": 81, "Mn 3d": 13, "Hg 5d": 4, "the rest": 2}, "shares_within_0.3_eV_of_the_conduction_band_bottom_percent": {"Br 4p": 33, "Mn 3d": 3, "the rest": 64}, "shares_of_the_highest_filled_state_percent": {"Br 4p": 79, "Mn 3d": 14, "Hg 5d": 5, "the rest": 2}, "shares_of_the_lowest_empty_state_percent": {"Br 4p": 29, "Mn 3d": 1, "the rest": 69}}, "ground_state": {"method": "r²SCAN+U+rVV10", "program": "our DFT code", "energy_above_hull_meV_per_atom": 59, "magnetic_order": "antiferromagnetic"}, "notes_on_the_results": {"notes": ["The highest energy at which Rb 4p holds most of the states is −9.20 eV, and the next band begins 2.35 eV above that.", "The rest of the states lies in shells that aren't named, such as most elements' outer s, or in no orbital, as between the atoms. At the conduction-band bottom it is so large that the named shells are a poor description. Most metals' empty p shells aren't projected on, so their neighbours' counts and shares take in part of that weight."]}, "run_times": {"this_property": ["Our DFT code, r²SCAN+U+rVV10 single point with density of states (32 atoms, 3×3×3 k-mesh, 245-point k-mesh for the density of states, spin-polarised): 4.3 min on 16 vCPUs (Intel Xeon)."]}}